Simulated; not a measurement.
{"material": "amorphous Fe₆₈B₂₃Nb₉", "nominal_atomic_percent": {"B": 23.0, "Fe": 68.0, "Nb": 9.0}, "how_its_cells_were_made": "The learned potential PET-OMat-S 1.0 cooled 4 melts of about 100 atoms (starting temperature 2900 to 3400 K) at 80 to 93 K/ps, with its pressure corrected to DFT's, to 45% of their starting temperature, and then to 300 K in a few ps. VASP, in r²SCAN at one k-point, with collinear spin from a ferromagnetic start, then relaxed each glass's atoms and volume at 0 K. So fast a quench leaves more disorder than a real glass has, and the composition may really crystallise or unmix.", "cell": "Number 4 of 4. One cell's values scatter about the glass's.", "atoms_in_the_cell": {"B": 23, "Fe": 68, "Nb": 9}, "structure": {"method": "A learned potential's quench, relaxed in r²SCAN by VASP.", "cubic_cell_side_angstrom": 10.303, "positions_angstrom": {"B": [[1.96, 7.23, 6.36], [2.55, 3.39, 5.5], [0.88, 4.26, 10.2], [4.97, 7.85, 8.59], [8.87, 9.82, 4.93], [4.05, 10.29, 6.83], [9.4, 6.81, 3.44], [3.13, 2.66, 8.89], [7.49, 1.98, 7.5], [0.58, 5.81, 9.11], [10.19, 2.05, 2.61], [9.92, 0.85, 9.88], [2.51, 4.6, 2.12], [5.91, 7.99, 5.44], [0.91, 4.2, 5.31], [4.59, 7.1, 1.81], [6.23, 2.72, 4.67], [6.12, 10.17, 2.71], [6.46, 5.1, 8.9], [7.65, 5.8, 6.05], [3.5, 1.42, 1.87], [0.84, 9.29, 2.41], [1.55, 0.24, 5.01]], "Fe": [[3.74, 5.62, 3.33], [9.98, 3.96, 8.69], [2.47, 4.72, 8.95], [5.7, 8.1, 3.14], [5.6, 9.51, 9.74], [1.72, 5.99, 0.7], [5.59, 1.28, 5.94], [0.09, 7.84, 7.31], [2.38, 1.07, 7.74], [4.4, 9.53, 4.88], [7.39, 4.45, 4.54], [9.61, 1.66, 7.94], [4.57, 3.43, 2.11], [6.92, 3.04, 2.73], [4.94, 1.36, 3.48], [7.15, 9.42, 1.13], [0.04, 0.45, 3.71], [5.82, 9.24, 7.15], [9.54, 5.78, 5.22], [8.72, 8.81, 3.12], [5.32, 5.99, 5.22], [2.62, 10.14, 3.23], [7.58, 3.31, 9.07], [2.71, 3.14, 0.66], [3.68, 7.54, 10.26], [2.2, 9.26, 6.51], [5.93, 1.45, 1.02], [1.17, 0.98, 1.36], [7.83, 0.05, 6.94], [8.02, 0.86, 2.78], [9.71, 3.49, 3.94], [1.12, 2.25, 9.51], [8.21, 8.1, 6.13], [7.45, 6.93, 4.18], [3.52, 9.39, 8.64], [3.02, 5.4, 6.11], [0.79, 5.58, 6.99], [9.22, 3.78, 6.52], [8.61, 5.08, 2.59], [4.53, 3.68, 4.68], [1.52, 3.28, 7.27], [6.84, 4.43, 0.73], [10.24, 10.14, 6.44], [9.37, 5.36, 0.32], [0.83, 9.85, 8.84], [7.76, 0.85, 9.42], [8.18, 7.23, 1.5], [0.61, 2.03, 5.59], [6.36, 6.86, 7.36], [0.52, 3.91, 1.81], [4.5, 5.73, 8.28], [10.28, 7.65, 9.83], [9.62, 9.66, 0.91], [3.16, 7.5, 4.64], [2.16, 7.23, 8.49], [3.22, 1.42, 5.51], [1.1, 5.64, 3.53], [4.94, 3.7, 9.59], [3.29, 0.89, 10.15], [3.92, 3.38, 7.11], [0.22, 7.39, 1.88], [6.04, 5.58, 2.67], [2.62, 7.77, 2.39], [4.07, 7.69, 6.75], [4.4, 9.58, 1.55], [1.88, 8.97, 0.49], [4.09, 5.37, 0.83], [6.83, 9.7, 4.6]], "Nb": [[6.24, 6.91, 0.0], [8.91, 2.52, 0.79], [2.13, 2.65, 3.39], [5.31, 1.41, 8.41], [8.2, 1.81, 5.21], [8.19, 8.77, 8.92], [6.35, 3.95, 6.87], [0.58, 8.23, 4.59], [8.56, 5.96, 8.19]]}}, "density": {"method": "The volume that VASP's r²SCAN gave after the learned potential's quench.", "known_error": "Against 31 measured amorphous metals it was 3% high on average, and its root-mean-square error in a change was 9%.", "g_per_cm3": 7.41}}